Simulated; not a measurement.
{"material": "amorphous SiO₂/largely crystalline HfO₂ with an oxide layer of 75% P and 25% Nd", "family": "dipole layers between amorphous silica and largely crystalline hafnia", "design": {"dopant": "P", "codopant": "Nd", "share": 25}, "added_cations_1e14_per_cm2": {"Nd": 1.81, "P": 5.44}, "method": "Learned potentials made this structure. NEP89 quenched the two films, and PET-MAD relaxed them, and then, with every mass set to 25 u, melted the middle of the stack at 5000 K, held it at 3200 K for 4.5 ps, cooled it to 1400 K in 9 ps and then to 100 K, and relaxed it. r²SCAN in our DFT code at 500 eV (PAW, Γ point, dipole correction) then relaxed it for up to 12 steps, towards 0.12 eV/Å. Atoms tagged 0 stayed where the potentials put them, and those tagged 2 moved as one body. The undoped stacks' and crystalline oxides' values were calculated beforehand in our DFT code, with the same PAW files. A threshold shift is the vacuum step of a blank, which is the same stack with a layer of HfO₂, less this stack's. The learned potential is poor for open 4f shells, so it melted La in place of Nd, and only the DFT relaxation tells the two apart. There Nd is trivalent, with its 4f electrons held in the core, so their levels are left out of the gap. In trials with P alone, no chain of bonds joined the silica to the hafnia in 3 of 16 cells. The shift of such a cell is that of two separate faces with the oxide between them, and not of a bonded gate stack.", "check_against_measurements": "This method missed its check: for six elements, differences between mean shifts were 0.32 V off, where 0.25 was allowed and predicting no change gives 0.44. That supports a large change's direction, and not its size. The other quantities are unchecked. No measured shift was compared for Nd. No measured shift was compared for P.", "limits": "There is no silicon channel, gate metal or fixed charge, and the layer was put at the interface by hand. The potentials have no explicit long-range electrostatics. PET-MAD's energies favour large dipoles more than r²SCAN's do, so it probably exaggerates differences between layers. The slab's free faces can set its gap. The melt's height is fixed by an assumed volume for each oxide, which the added thickness mostly repeats.", "note": "This is one small glass. Its step scatters from glass to glass by 0.6 to 1.2 V, depending on the layer, so only the mean of many is a prediction. A state's shares are as our DFT code divides it among the atoms, and another division would give other shares.", "caution": "Some of these results are doubtful; see the notes after them.", "zero_of_the_shifts": "The blank only adds HfO₂ to HfO₂, which should shift nothing, yet its vacuum step lies 0.26 ± 0.05 V from that of the stack with no layer, for an unknown cause. So the zero of these shifts is unsure by about that much, and those from the blank were mostly more negative than the measured ones.", "threshold_shift_of_all_cells_V": {"mean": -0.706, "standard_error": 0.099, "cells": 126, "mean_from_the_stack_with_no_layer": -0.432}, "r2SCAN": {"vacuum_step_hafnia_less_silica_eV": -0.883, "slab_gap_eV": 3.769, "highest_filled_state_shares": {"O": 0.95, "Si": 0.0, "Hf": 0.01, "Nd": 0.01, "P": 0.04}, "lowest_empty_state_shares": {"O": 0.39, "Si": 0.0, "Hf": 0.6, "Nd": 0.0, "P": 0.0}, "threshold_shift_V": -0.22, "largest_force_left_eV_per_angstrom": 0.163, "dopants": {"Nd": {"effective_coordination_number": 4.13, "oxygen_bond_angstrom": 2.286, "share_of_its_oxygens_on_Si": 0.33, "share_of_its_oxygens_on_Hf": 0.0}, "P": {"effective_coordination_number": 3.87, "oxygen_bond_angstrom": 1.535, "share_of_its_oxygens_on_Si": 0.22, "share_of_its_oxygens_on_Hf": 0.39}}, "Si_O_Si_bridges": 44, "oxygens_on_one_Si": 8, "O_O_bonds": 0}, "structure_from_the_learned_potentials": {"cell_angstrom": [10.5, 10.5, 30.0], "elements": "O Si O Si O O Si Si O Si O Si O O O O Si O O O O Si Si O O O Si O O O O O Si O O O O Si O O O O Si O O Si Si Si O O O Si O O Si O O O O O O Si Si O O O O O Si Si Si Si O O O O O Hf O Hf O Hf O O O O Hf O O O Hf O O O Hf Hf O O O O O Hf O O O Hf O O O O O Hf Hf Hf Hf Hf Hf O O Hf O O O O Hf Hf O Hf O O Hf O Hf O O O O Hf Hf Hf O O O O O O O O Nd P Nd P O O O O O P P O O O O O O O O P P O", "tags": "11000111100000111010100001100110101010001001010000001100100111111111110012121112111122121221121111122122122212211212212221221212222211112212121111111111111111111111111111", "positions_angstrom": [[1.184, 9.736, 13.368], [7.096, 2.325, 11.215], [5.775, 4.204, 5.484], [0.482, 7.724, 6.127], [7.397, 4.171, 7.494], [2.632, 3.428, 9.865], [5.766, 10.224, 10.969], [6.273, 5.006, 16.184], [6.979, 3.694, 12.123], [7.151, 4.893, 6.047], [1.87, 5.605, 8.363], [2.647, 4.184, 8.373], [4.549, 8.046, 6.385], [10.038, 4.964, 7.359], [6.993, 2.612, 9.612], [7.173, 5.318, 10.254], [6.362, 6.594, 9.726], [0.224, 9.252, 5.583], [7.571, 7.697, 9.681], [6.677, 8.81, 7.498], [8.545, 1.755, 11.692], [1.114, 0.074, 6.036], [10.056, 5.0, 5.728], [2.691, 8.866, 8.288], [0.391, 0.531, 7.404], [3.48, 6.917, 15.622], [2.306, 2.063, 10.751], [0.072, 7.45, 7.703], [1.223, 1.496, 5.254], [10.292, 6.029, 9.896], [10.042, 10.11, 11.4], [8.544, 4.627, 5.223], [2.822, 9.71, 9.726], [0.797, 4.043, 5.247], [3.15, 1.841, 12.098], [3.434, 2.932, 5.538], [6.868, 10.197, 9.774], [5.918, 7.465, 7.016], [4.088, 4.281, 7.638], [10.306, 6.548, 5.245], [3.418, 5.473, 13.417], [8.363, 1.619, 7.589], [0.286, 5.98, 8.383], [10.47, 7.633, 12.091], [2.669, 10.062, 6.089], [7.598, 5.161, 11.819], [9.507, 0.617, 8.211], [7.537, 9.067, 8.844], [5.611, 6.534, 8.308], [2.092, 7.518, 6.075], [8.942, 9.605, 8.316], [4.738, 3.371, 6.441], [0.771, 2.021, 11.517], [9.882, 1.405, 9.53], [7.131, 2.637, 7.978], [1.788, 3.089, 7.501], [9.201, 5.289, 12.075], [5.706, 2.26, 7.212], [6.842, 6.506, 6.079], [7.042, 6.485, 12.643], [2.356, 0.778, 9.704], [9.925, 1.195, 11.098], [5.826, 7.536, 12.29], [5.257, 7.0, 10.861], [4.803, 7.474, 13.544], [4.353, 9.784, 10.304], [5.946, 1.218, 11.583], [1.878, 8.933, 10.809], [0.727, 9.134, 11.96], [10.468, 6.108, 11.481], [1.808, 2.898, 5.863], [3.081, 8.616, 6.723], [0.469, 6.993, 16.75], [1.986, 8.975, 24.773], [8.935, 0.195, 21.185], [5.486, 8.973, 24.769], [7.253, 2.897, 19.071], [0.174, 6.853, 20.713], [9.577, 2.705, 15.163], [3.737, 2.576, 24.335], [3.361, 1.6, 16.158], [3.714, 1.467, 20.651], [0.052, 0.228, 19.235], [5.306, 2.683, 20.627], [3.739, 4.045, 22.944], [7.239, 4.044, 22.953], [5.652, 4.271, 19.347], [1.995, 6.532, 24.717], [3.681, 8.888, 19.549], [0.236, 4.048, 22.956], [7.236, 2.571, 24.34], [0.333, 5.677, 18.969], [5.419, 0.154, 21.018], [8.986, 6.531, 24.724], [3.607, 6.957, 20.558], [0.248, 1.638, 20.666], [2.129, 2.719, 20.959], [8.876, 7.99, 21.014], [1.848, 5.448, 21.065], [1.99, 3.724, 24.765], [7.241, 1.319, 22.753], [5.54, 9.442, 19.152], [3.745, 6.573, 22.759], [0.229, 1.322, 22.758], [0.287, 3.08, 19.228], [5.489, 5.162, 23.241], [0.234, 9.294, 22.959], [7.24, 6.572, 22.762], [7.323, 5.405, 19.155], [3.735, 9.293, 22.952], [8.985, 3.722, 24.773], [8.943, 4.043, 19.283], [2.006, 4.141, 19.432], [3.738, 7.824, 24.346], [1.712, 9.319, 19.338], [0.236, 7.827, 24.352], [8.987, 5.163, 23.249], [2.014, 0.173, 20.958], [5.488, 1.279, 24.705], [7.237, 7.824, 24.349], [3.736, 1.318, 22.753], [1.863, 7.98, 21.008], [7.239, 9.291, 22.955], [5.488, 6.529, 24.718], [8.992, 9.465, 19.603], [0.235, 2.575, 24.343], [9.31, 5.248, 15.052], [5.488, 10.407, 23.236], [0.239, 6.574, 22.767], [8.985, 8.975, 24.777], [1.985, 10.411, 23.242], [5.484, 3.721, 24.766], [7.286, 6.7, 20.671], [3.809, 5.212, 19.476], [2.272, 0.098, 17.81], [9.097, 5.384, 21.021], [1.985, 1.283, 24.71], [8.985, 10.411, 23.243], [7.189, 1.549, 20.6], [1.99, 5.164, 23.243], [7.72, 7.924, 18.66], [8.983, 1.28, 24.716], [8.946, 2.646, 20.853], [5.692, 5.384, 21.153], [0.027, 8.233, 19.161], [7.045, 6.43, 16.619], [4.631, 0.643, 18.302], [1.367, 5.353, 11.92], [9.818, 7.362, 14.844], [1.293, 6.259, 17.76], [1.958, 1.504, 13.992], [3.332, 1.187, 17.6], [6.167, 9.107, 12.105], [9.172, 4.1, 17.272], [7.302, 0.061, 19.176], [1.652, 3.787, 13.883], [2.26, 7.224, 18.494], [7.208, 7.884, 17.166], [1.848, 5.19, 13.428], [7.344, 3.926, 15.619], [5.629, 7.823, 20.417], [5.4, 5.416, 14.841], [1.976, 4.943, 17.426], [3.089, 2.375, 18.642], [5.39, 4.443, 17.355], [5.842, 8.566, 17.282], [8.229, 8.565, 16.291], [8.956, 3.915, 15.754], [4.216, 6.369, 14.5], [1.219, 6.304, 14.181]]}, "structure_after_r2SCAN": {"cell_angstrom": [10.5, 10.5, 30.0], "elements": "O Si O Si O O Si Si O Si O Si O O O O Si O O O O Si Si O O O Si O O O O O Si O O O O Si O O O O Si O O Si Si Si O O O Si O O Si O O O O O O Si Si O O O O O Si Si Si Si O O O O O Hf O Hf O Hf O O O O Hf O O O Hf O O O Hf Hf O O O O O Hf O O O Hf O O O O O Hf Hf Hf Hf Hf Hf O O Hf O O O O Hf Hf O Hf O O Hf O Hf O O O O Hf Hf Hf O O O O O O O O Nd P Nd P O O O O O P P O O O O O O O O P P O", "tags": "11000111100000111010100001100110101010001001010000001100100111111111110012121112111122121221121111122122122212211212212221221212222211112212121111111111111111111111111111", "positions_angstrom": [[1.372, 9.751, 13.224], [7.129, 2.309, 11.223], [5.775, 4.204, 5.484], [0.482, 7.724, 6.127], [7.397, 4.171, 7.494], [2.644, 3.438, 9.849], [5.76, 10.208, 10.991], [5.565, 4.681, 16.007], [6.93, 3.656, 12.147], [7.151, 4.893, 6.047], [1.87, 5.605, 8.363], [2.647, 4.184, 8.373], [4.549, 8.046, 6.385], [10.038, 4.964, 7.359], [7.006, 2.605, 9.614], [7.032, 5.318, 10.312], [6.307, 6.622, 9.744], [0.224, 9.252, 5.583], [7.544, 7.689, 9.684], [6.677, 8.81, 7.498], [8.613, 1.823, 11.672], [1.114, 0.074, 6.036], [10.056, 5.0, 5.728], [2.691, 8.866, 8.288], [0.391, 0.531, 7.404], [3.028, 6.905, 15.46], [2.362, 2.035, 10.678], [0.072, 7.45, 7.703], [1.223, 1.496, 5.254], [10.165, 6.023, 9.846], [10.03, 10.103, 11.434], [8.544, 4.627, 5.223], [2.832, 9.727, 9.692], [0.797, 4.043, 5.247], [3.309, 1.765, 11.93], [3.434, 2.932, 5.538], [6.869, 10.167, 9.801], [5.918, 7.465, 7.016], [4.088, 4.281, 7.638], [10.306, 6.548, 5.245], [2.949, 5.677, 13.167], [8.363, 1.619, 7.589], [0.286, 5.98, 8.383], [10.511, 7.624, 12.032], [2.669, 10.062, 6.089], [7.432, 5.158, 11.877], [9.507, 0.617, 8.211], [7.537, 9.067, 8.844], [5.611, 6.534, 8.308], [2.092, 7.518, 6.075], [8.942, 9.605, 8.316], [4.738, 3.371, 6.441], [0.862, 1.944, 11.492], [9.912, 1.381, 9.53], [7.131, 2.637, 7.978], [1.788, 3.089, 7.501], [9.008, 5.491, 12.104], [5.706, 2.26, 7.212], [6.842, 6.506, 6.079], [6.814, 6.447, 12.736], [2.377, 0.79, 9.592], [9.968, 1.185, 11.101], [5.635, 7.526, 12.313], [5.164, 7.035, 10.838], [4.548, 7.45, 13.505], [4.35, 9.801, 10.298], [6.02, 1.179, 11.609], [1.849, 8.936, 10.711], [0.754, 9.12, 11.906], [10.34, 6.119, 11.428], [1.808, 2.898, 5.863], [3.081, 8.616, 6.723], [-0.308, 6.51, 16.518], [1.366, 8.53, 24.509], [8.342, -0.228, 20.923], [4.866, 8.528, 24.505], [6.612, 2.483, 18.804], [-0.459, 6.44, 20.458], [8.69, 2.211, 14.943], [3.117, 2.13, 24.071], [3.102, 1.157, 16.001], [3.11, 1.03, 20.39], [-0.553, -0.194, 18.954], [4.69, 2.25, 20.395], [3.119, 3.6, 22.68], [6.619, 3.599, 22.689], [5.019, 3.848, 19.107], [1.375, 6.087, 24.454], [3.075, 8.375, 19.216], [-0.384, 3.603, 22.692], [6.616, 2.126, 24.076], [-0.344, 5.24, 18.728], [4.804, -0.306, 20.786], [8.366, 6.086, 24.46], [2.974, 6.525, 20.316], [-0.363, 1.204, 20.391], [1.51, 2.287, 20.675], [8.248, 7.57, 20.749], [1.208, 5.026, 20.809], [1.37, 3.279, 24.501], [6.621, 0.874, 22.49], [4.948, 8.974, 18.962], [3.125, 6.128, 22.495], [-0.391, 0.877, 22.494], [-0.342, 2.653, 18.963], [4.869, 4.717, 22.977], [-0.386, 8.848, 22.695], [6.62, 6.126, 22.498], [6.689, 4.989, 18.885], [3.115, 8.848, 22.688], [8.365, 3.277, 24.509], [8.316, 3.618, 19.009], [1.372, 3.726, 19.174], [3.118, 7.379, 24.082], [1.112, 8.872, 19.028], [-0.384, 7.382, 24.089], [8.367, 4.718, 22.985], [1.424, -0.27, 20.66], [4.868, 0.834, 24.441], [6.617, 7.378, 24.085], [3.116, 0.873, 22.489], [1.239, 7.564, 20.721], [6.619, 8.846, 22.691], [4.868, 6.084, 24.455], [8.381, 9.062, 19.341], [-0.385, 2.13, 24.079], [8.462, 4.744, 14.702], [4.868, 9.962, 22.972], [-0.381, 6.129, 22.503], [8.365, 8.529, 24.513], [1.365, 9.965, 22.978], [4.864, 3.276, 24.502], [6.676, 6.259, 20.421], [3.169, 4.795, 19.256], [1.704, -0.257, 17.538], [8.462, 4.957, 20.764], [1.365, 0.838, 24.446], [8.365, 9.966, 22.979], [6.564, 1.135, 20.342], [1.37, 4.719, 22.979], [7.048, 7.561, 18.416], [8.363, 0.835, 24.452], [8.323, 2.215, 20.57], [5.09, 4.932, 20.892], [-0.602, 7.813, 18.906], [6.39, 6.056, 16.445], [3.992, 0.253, 18.304], [1.063, 5.099, 11.798], [9.103, 6.791, 14.609], [0.58, 5.814, 17.497], [2.182, 1.321, 13.809], [2.804, 0.793, 17.427], [6.07, 9.077, 12.152], [8.495, 3.733, 16.991], [6.68, -0.348, 18.944], [1.673, 3.578, 13.759], [1.561, 6.789, 18.179], [6.581, 7.53, 16.905], [1.519, 4.987, 13.311], [6.542, 3.504, 15.487], [5.006, 7.388, 20.24], [4.791, 5.212, 14.646], [1.28, 4.51, 17.15], [2.498, 2.032, 18.353], [4.631, 4.137, 17.144], [5.251, 8.273, 16.99], [7.638, 8.11, 16.006], [8.152, 3.453, 15.508], [3.776, 6.356, 14.348], [0.64, 5.883, 14.099]]}, "notes_on_the_results": {"known_limit": "Where our DFT code holds a lanthanide's 4f shell in the core, it uses pslibrary's PAW files with an added f projector. That projector was set by agreement with VASP, so a repeat in VASP isn't wholly independent. "}, "run_times": ["melt and quench of 2 cells with the learned potential PET-MAD, 64 runs (170 atoms): 2,519 to 5,143 s each on 4 vCPUs (AMD EPYC, Intel Xeon).", "r²SCAN relaxation in our DFT code, 127 runs (170 atoms): 147 to 1,183 s each on 16 vCPUs (AMD EPYC, Intel Xeon).", "HSE06 single point in our DFT code, 4 runs (170 atoms): 701 to 963 s each on 16 vCPUs (Intel Xeon).", "r²SCAN relaxation in our DFT code (170 atoms): 905 s on 16 vCPUs (Intel Xeon)."]}